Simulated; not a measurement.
{"formula": "YSc2Pt", "space_group": "Immm", "property": "Bader charges", "method": {"name": "r²SCAN, with Bader's analysis of the density", "program": "our DFT code", "known_error": "In our tests on over 100 crystals, our DFT code's and VASP's mean charges of an element differed by 0.01 e in the median, and by about 0.3 e at most, in perchlorates, where our DFT code's match a calculation with all the electrons."}, "notes": ["A Bader charge is not an oxidation state: in a salt it's usually smaller, and in an alloy it also counts how the atoms share the space.", "Our own script averages the atoms' charges, and gives any maximum of the density on a bond between two like atoms of a non-metal or metalloid to those atoms.", "Electrons between the atoms, as in an electride, count as an atom's unless the density has a maximum there.", "The values leave out spin–orbit coupling."], "caution": "Some of these results are doubtful; see the notes after them.", "values": {"mean_charges_e": {"Y": 1.34, "Sc": null, "Pt": -2.78}, "mean_basin_volumes_Å3": {"Y": 18.7, "Sc": 16.8, "Pt": 36.0}, "electrons_outside_the_atoms_per_formula_unit": null}, "structure": {"cell": {"a": 3.469, "b": 5.04, "c": 10.574}, "sites": [["Y", "2a", 0, 0, 0], ["Sc", "4j", 0.5, 0, 0.2978], ["Pt", "2c", 0.5, 0.5, 0]], "relaxed_in": "r²SCAN", "starting_structure": "a calculated one from the Alexandria database"}, "ground_state": {"method": "r²SCAN", "program": "our DFT code", "energy_above_hull_meV_per_atom": 102, "magnetic_order": "none"}, "notes_on_the_results": {"notes": ["The density has maxima away from the nuclei, whose 0.50 electrons per formula unit belong to no atom.", "Some are so faint that a small change of the density could remove them. Sc has +0.97 e with them and about +0.77 without, so its charge is not settled.", "The basins leave out 5% of the cell, where the density is under 0.001 electrons per bohr³ or belongs to no atom."]}, "run_times": {"this_property": ["Our DFT code, r²SCAN single point with Bader charges (4 atoms, 2,560 k-points): 40 s on 4 vCPUs (Intel Xeon)."]}}